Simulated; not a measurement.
{"formula": "SrNiScSe3", "space_group": "Cmcm", "property": "relaxed structure and formation energy", "method": {"name": "r²SCAN", "program": "dft", "known_error": "On magnetic metals in our tests, it missed measured formation enthalpies by 0.08 eV per atom and volumes by 2% on average. Its competing phases and elements may have used any of our builds. Put on one zero, their energies agreed within 0.13 meV per atom in nine of ten, but about one magnetic run in fifty ended in another state."}, "notes": ["A learned potential took the relaxation's first steps, and DFT finished it. No distortion of lower symmetry was looked for, except any that an order of spins or orbitals brings, so the crystal may be unstable against one.", "The hull is built from a list of measured and predicted phases of these elements, in the same method. Most of those were relaxed by a learned potential and then loosely by DFT, which in a few left the potential's cell as it was.", "In our tests the cohesive energies of 22 transition metals missed by 0.4 eV per atom on average, and a compound carries its elements' errors in proportion.", "The states at the Fermi level are averaged over about 0.1 eV.", "A label such as Se1 counts that element's sites, in the structure's order.", "Our list of phases has no other structure of this formula, so none was compared.", "Without a U, r²SCAN can turn an insulating sulfide or selenide with moments into a metal, as r²SCAN did GaV₄S₈ in our tests, though most such metals had no gap in HSE06 either.", "r²SCAN can give a metal moments that are too large, or that the real one lacks, and can choose the wrong order."], "structure": {"cell": {"a": 3.968, "b": 13.464, "c": 10.091}, "sites": [["Sr", "4c", 0, 0.2484, 0.25], ["Ni", "4c", 0, 0.5249, 0.25], ["Sc", "4a", 0, 0, 0], ["Se", "4c", 0, 0.9246, 0.25], ["Se", "8f", 0, 0.3672, 0.5612]], "relaxed_in": "r²SCAN", "before_relaxation": {"source": "a calculated one from the Alexandria database", "space_group": "Cmcm", "cell": {"a": 3.935, "b": 13.592, "c": 10.114}, "sites": [["Sr", "4c", 0, 0.2481, 0.25], ["Ni", "4c", 0, 0.5254, 0.25], ["Sc", "4a", 0, 0, 0], ["Se", "4c", 0, 0.9254, 0.25], ["Se", "8f", 0, 0.3662, 0.561]]}}, "values": {"formation_energy_eV_per_atom": -1.62, "energy_above_hull_meV_per_atom": 65, "cohesive_energy_eV_per_atom": 4.63, "band_gap_eV": 0.0, "states_at_fermi_level_per_eV_per_atom": 0.25, "unenhanced_sommerfeld_coefficient_mJ_per_K2_per_mol_of_atoms": 0.59, "density_g_per_cm3": 5.28, "volume_Å3_per_atom": 22.46, "magnetic_order": "antiferromagnetic", "kind_of_order_is_decided_in_this_method": true, "net_moment_μB_per_formula_unit": 0.0, "dimensions_of_bonding": 3, "is_polar": false, "nearest_neighbours_Å": {"Ni–Se": 2.4, "Sc–Se": 2.72, "Sr–Se": 3.09}, "neighbours": {"Sr": "8 Se (2 at 3.09, 4 at 3.16 and 2 at 3.52 Å)", "Ni": "4 Se at 2.40 Å and 4 Sc at 3.23 Å [NiSe₄ tetrahedron, angles 105 to 112°]", "Sc": "6 Se (2 at 2.72 and 4 at 2.74 Å) and 4 Ni at 3.23 Å [ScSe₆ octahedron]", "Se1": "2 Ni at 2.40 Å (112° apart), 2 Sc at 2.72 Å and 2 Sr at 3.09 Å", "Se2": "1 Ni at 2.40 Å, 2 Sc at 2.74 Å and 3 Sr (2 at 3.16 and 1 at 3.52 Å)"}, "shortest_distances_of_other_pairs_Å": {"Sr–Ni": 3.61, "Sr–Sr": 3.97, "Ni–Ni": 3.97, "Sc–Sc": 3.97}, "lowest_mixture_of_other_formulas": [{"formula": "SrSc2Se4", "space_group": "Pnma", "share_of_atoms": 0.583, "formation_energy_eV_per_atom": -2.106, "structure_is_by_analogy": true}, {"formula": "Ni3Se2", "space_group": "R32", "share_of_atoms": 0.208, "formation_energy_eV_per_atom": -0.289, "structure_is_from": "the Materials Project"}, {"formula": "SrSe", "space_group": "Fm-3m", "share_of_atoms": 0.167, "formation_energy_eV_per_atom": -2.376, "structure_is_from": "the Materials Project"}, {"formula": "Ni", "share_of_atoms": 0.042}], "energy_above_that_mixture_meV_per_atom": 65}, "notes_on_the_results": {"notes": ["Through its 8 Se, Sr shares faces with 2 Sr, edges with 4 Sr, 3 Ni and 6 Sc, and corners with 4 Ni and 4 Sc. Through its 4 Se, Ni shares edges with 3 Sr and 4 Sc, and corners with 4 Sr and 2 Ni (Ni–Se–Ni 112°). Through its 6 Se, Sc shares edges with 6 Sr, 4 Ni and 2 Sc, and corners with 4 Sr and 2 Sc (Sc–Se–Sc 136°).", "The formation energy is relative to fcc Sr (ferromagnetic in r²SCAN, unlike the real metal; the moments lower that metal by about 8 meV per Sr atom), ferromagnetic fcc Ni, hcp Sc (ferromagnetic in r²SCAN, unlike the real metal; the moments lower that metal by about 40 meV per Sc atom) and trigonal Se.", "In its magnetic order, a distortion strains the crystal by up to 1.3% and shifts atoms by up to 0.09 Å, which is averaged out in the structure that is given. Before that averaging, Ni has 4 Se (1 at 2.37, 2 at 2.40 and 1 at 2.42 Å).", "Its electrons could fill whole bands, but these overlap the next by at least 0.77 eV."]}, "run_times": {"relaxation_and_ground_state": ["The learned potential PET-OMat, first guess at the structure, which DFT may not use (12 atoms): 7 s on 4 vCPUs (AMD EPYC).", "r²SCAN single point, 2 runs (12 atoms): 13 s (160 k-points, light settings) and 22 s (48 k-points, spin-polarised) on 4 vCPUs.", "r²SCAN single point, 16 runs (spin-polarised): from 11 s (12 atoms, 160 k-points, light settings) to 76 s (24 atoms, 160 k-points) on 16 vCPUs, summing to 9.0 min.", "r²SCAN relaxation, 2 runs (spin-polarised, 6 steps): 30 s (12 atoms, 160 k-points) and 1.9 min (24 atoms, 96 k-points) on 16 vCPUs.", "r²SCAN single point with band energies (24 atoms, 160 k-points, bands at 125 k-points, spin-polarised): 2.1 min on 16 vCPUs (AMD EPYC).", "Together these used 3.6 vCPU-hours."]}}